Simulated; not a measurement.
{"formula": "ScNi2Ga", "space_group": "Fm-3m", "property": "surface energy and work function", "of": {"face": "(1 0 0)", "terminations": ["2 Ni, with ScGa at 1.50 Å beneath it as cut", "ScGa, with 2 Ni at 1.50 Å beneath it as cut"]}, "method": {"name": "r²SCAN on a slab", "program": "dft", "known_error": "In our r²SCAN tests, work functions were 0.2 eV too low on average and up to 0.7 (37 faces of 16 crystals), and five elements' mean surface energies within 21% of measurement; compounds' are untested."}, "notes": ["The slab has no spin, so any moment that Ni would take up at the face is left out.", "The surface stress is rough: in our test on one face of a metal, it went from 0.8 to 1.9 N/m with the mesh and the thickness.", "The cut breaks 22.3 Ni–Ga (2.59 Å), 22.3 Sc–Ni (2.59 Å), 11.2 Ni–Ni (2.99 Å) and 11.2 Sc–Ga (2.99 Å) bonds per nm², for the two new faces together.", "The slab's two sides differ, so its energy and stress are their means, and any pair of numbers is in the order of the terminations.", "The slab is bare and stoichiometric. A learned potential (PET-OMat) chose its cut and starting positions, from which r²SCAN relaxed it, with its middle held. A reconstruction may have been missed, and no other thickness was tried.", "The remaining notes are on the crystal's structure and ground state.", "A real form can lie above another if it is made at high pressure or temperature. DFT can also misrank two forms, as r²SCAN puts rutile above anatase, and hcp Co above bcc."], "structure": {"cell": {"a": 5.987}, "sites": [["Sc", "4a", 0, 0, 0], ["Ni", "8c", 0.25, 0.25, 0.25], ["Ga", "4b", 0.5, 0.5, 0.5]], "relaxed_in": "r²SCAN", "starting_structure": "a measured one from the Crystallography Open Database", "slab": {"atoms": 20, "thickness_A": 15.0, "surface_cell": {"a": 4.23, "b": 4.23, "gamma": 90.0}}}, "values": {"mean_surface_energy_J_per_m2": 1.96, "work_function_eV": [4.56, 3.47], "mean_tensile_surface_stress_averaged_over_directions_N_per_m": 2.8, "outer_atoms_move_out_from_slab_middle_A": [{"Ni": -0.13}, {"Sc": 0.1, "Ga": -0.11}]}, "ground_state": {"method": "r²SCAN", "program": "dft", "energy_above_hull_meV_per_atom": 26, "magnetic_order": "none"}, "notes_on_the_results": {"notes": ["Another cut of this face gives 1.97 J/m².", "The remaining notes are on the crystal's structure and ground state.", "Another structure of this formula, one from OQMD in space group P6_3/mmc, lies 7 meV per atom below the crystal."]}, "run_times": {"this_property": ["The learned potential PET-OMat, first guess at the structure, which DFT may not use (4 atoms): 10 s on 4 vCPUs (AMD EPYC).", "The learned potential PET-OMat, screening and relaxations of candidate slabs, 3 runs (at most 112 atoms): from 35 s (1 face) to 2.3 min (7 faces) on 16 vCPUs (AMD EPYC), summing to 3.8 min.", "r²SCAN relaxation in a fixed cell, 5 runs (cell with vacuum): from 15 s (20 atoms, 81 k-points, 4 steps) to 78 s (40 atoms, 45 k-points, 5 steps) on 16 vCPUs (AMD EPYC), summing to 3.7 min.", "r²SCAN single point, 7 runs: from 22 s (20 atoms, 169 k-points, cell with vacuum) to 97 s (40 atoms, 104 k-points, cell with vacuum) on 16 vCPUs (AMD EPYC), summing to 5.2 min.", "r²SCAN single point, 3 runs (4 atoms): from 26 s (3,211 k-points) to 53 s (4,030 k-points) on 4 vCPUs (AMD EPYC), summing to 1.8 min.", "Together these used 3.5 vCPU-hours.", "These runs were for 5 cuts of its faces together."]}}